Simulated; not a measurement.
{"formula": "PdF2", "space_group": "Pa-3", "property": "surface energy and band edges", "of": {"face": "(1 1 0)", "terminations": ["half a plane of Pd2F2, with F at 0.68 Å beneath it as cut", "half a plane of Pd2F2, with F at 0.68 Å beneath it as cut"]}, "method": {"name": "r²SCAN on a slab, with HSE06 for the band edges that are marked so", "program": "dft", "known_error": "Magnets with a gap are untested, and on ten faces of other crystals ionisation energies were on average 0.8 eV too low in r²SCAN and 0.4 eV off in HSE06, and up to 1.7 and 1.1 too low."}, "notes": ["The slab was started in the crystal's magnetic order, and no other was tried at the face.", "The band edges are the crystal's own, and leave out the face's states in the gap, which either side may hold.", "The moments are sizes, for each element's outermost atoms, however deep those lie. Each is within a sphere whose radius is about 0.4 of its atom's shortest bond, so a change in that bond at the face changes the value by that alone.", "The cut leaves half of one plane on each side, and a face that ends in a whole plane can have very different values.", "The cut breaks 20.0 Pd–F (2.17 to 2.19 Å) bonds per nm², for the two new faces together.", "The slab's two sides end in the same planes, but their atoms may lie differently, so its energy and stress are their means, and any pair of numbers has one for each.", "The slab's atoms weren't shaken in DFT, so any distortion that orders the orbitals at the face may have been missed. In our tests with a U on six faces whose ions have a choice of orbitals, shaking lowered two surface energies, by 12 and 23%.", "The slab is bare and stoichiometric. A learned potential (PET-OMat) chose its cut and starting positions, from which r²SCAN relaxed it, with its middle held. A reconstruction may have been missed.", "The remaining notes are on the crystal's structure and ground state.", "The measured crystal that matches it was made under high pressure, and may be only metastable at normal pressure.", "r²SCAN can choose the wrong magnetic order, or give one to a crystal that really has none."], "caution": "Some of these results are doubtful; see the notes after them.", "structure": {"cell": {"a": 5.331}, "sites": [["Pd", "4a", 0, 0, 0], ["F", "8c", 0.3432, 0.3432, 0.3432]], "relaxed_in": "r²SCAN", "starting_structure": "a measured one from the Crystallography Open Database", "slab": {"atoms": 60, "thickness_A": 18.9, "surface_cell": {"a": 5.3, "b": 7.56, "gamma": 90.0}}}, "values": {"mean_surface_energy_J_per_m2": 0.8, "ionisation_energy_eV": [7.22, 6.93], "electron_affinity_eV": [6.0, 5.7], "ionisation_energy_hse06_eV": [8.6, 8.24], "electron_affinity_hse06_eV": [5.57, 5.21], "filled_surface_states_above_valence_top_eV": 0.18, "empty_surface_states_below_conduction_bottom_eV": 0.7, "mean_tensile_surface_stress_averaged_over_directions_N_per_m": -0.8, "outer_atoms_move_out_from_slab_middle_A": [{"Pd": -0.94, "F": -0.15}, {"F": -0.53, "Pd": -0.7}], "moment_within_spheres_of_topmost_atoms_μB": [{"Pd": 0.11}, {"Pd": 0.1}], "their_moment_within_spheres_in_the_crystal_μB": [{"Pd": 1.36}, {"Pd": 1.36}]}, "ground_state": {"method": "r²SCAN", "program": "dft", "energy_above_hull_meV_per_atom": 0, "magnetic_order": "antiferromagnetic"}, "notes_on_the_results": {"notes": ["Relaxing forms new Pd–F bonds of 1.98 Å in place of severed ones.", "It moves F atoms by up to 1.8 Å, so the values are of a face that has rearranged, and may no longer end as it was cut.", "The slab has a gap of at most 0.4 eV. That may be because its faces have states of their own or charge passes between them, but also because its d or f electrons have filled other orbitals than in the crystal, so all its values are doubtful.", "The surface stress isn't converged with thickness: a thinner slab gives -0.5 N/m.", "The remaining notes are on the crystal's structure and ground state.", "In its magnetic order, a distortion strains the crystal by up to 1.8% and shifts atoms by up to 0.03 Å, which is averaged out in the structure that is given.", "Without a U, the gap in r²SCAN of a compound with moments on an open d shell can be several times too narrow."]}, "run_times": {"this_property": ["The learned potential PET-OMat, first guess at the structure, which DFT may not use (12 atoms): 10 s on 4 vCPUs (AMD EPYC).", "The learned potential PET-OMat, screening and relaxations of candidate slabs, 3 runs (at most 96 atoms): from 74 s (1 face) to 4.5 min (9 faces) on 16 vCPUs (AMD EPYC), summing to 8.6 min.", "r²SCAN single point, 12 runs (spin-polarised): from 10 s (12 atoms, 176 k-points) to 5.9 min (60 atoms, 88 k-points, cell with vacuum) on 16 vCPUs, summing to 17 min.", "r²SCAN single point, 3 runs (spin-polarised): from 11 s (12 atoms, 84 k-points) to 48 s (24 atoms, 12 k-points, cell with vacuum) on 4 vCPUs, summing to 84 s.", "r²SCAN relaxation in a fixed cell, 5 runs (spin-polarised, cell with vacuum): from 62 s (48 atoms, 9 k-points, 7 steps) to 2.4 min (60 atoms, 15 k-points, 7 steps) on 16 vCPUs (AMD EPYC), summing to 8.1 min.", "r²SCAN single point (12 atoms, 216 k-points, spin-polarised): 65 s on 4 vCPUs (Intel Xeon).", "r²SCAN single point with band energies, 3 runs (spin-polarised, cell with vacuum): from 1.7 min (36 atoms, 36 k-points, bands at 28 k-points) to 4.7 min (60 atoms, 24 k-points, bands at 29 k-points) on 16 vCPUs, summing to 11 min.", "r²SCAN single point with band energies (12 atoms, 54 k-points, bands at 1 k-point, spin-polarised): 7 s on 4 vCPUs (AMD EPYC).", "HSE06 single point with band energies (12 atoms, 54 k-points, bands at 3 k-points, spin-polarised): 31 s on 16 vCPUs (AMD EPYC).", "HSE06 single point, 3 runs (spin-polarised, cell with vacuum): from 96 s (24 atoms, 12 k-points) to 4.7 min (48 atoms, 9 k-points) on 16 vCPUs (AMD EPYC), summing to 9.6 min.", "r²SCAN relaxation in a fixed cell (24 atoms, 12 k-points, spin-polarised, cell with vacuum, 6 steps): 5.1 min on 4 vCPUs (Intel Xeon).", "Together these used 15 vCPU-hours.", "These runs were for 3 cuts of its faces together."]}}